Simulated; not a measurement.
{"formula": "Sn7GeO16", "space_group": "Immm", "property": "lattice thermal conductivity", "of": {"temperature_K": 600}, "method": {"name": "the phonons' Boltzmann equation with three-phonon, four-phonon and isotope scattering, and wave-like tunnelling between branches, on forces from r²SCAN", "program": "The DFT code, phono3py 4.13 and FourPhonon 1.3, with our own scripts for the force constants", "known_error": "In our test of r²SCAN near 300 K on 44 crystals that are bonded in three dimensions, it lay typically 13% above single crystals' measured values and 50% above polycrystals', and one in ten was off by a factor of 2."}, "notes": ["The conductivity is the ordered model's. Scattering by disorder is left out, so the disordered alloy's may be several times lower, above all where it mixes unlike masses.", "The conductivity is a mean over directions, for the perfect lattice as it is at 0 K, whether or not that survives to this temperature.", "The force constants were fitted to the forces in 58 randomly displaced supercells, with Born charges found by perturbation theory with r²SCAN.", "The strongest bonds set the cubic forces' share, which says little of a loosely held atom.", "The carriers' medians are weighted by the heat that each mode carries, and that of the free path needn't be the product of the other two. These medians follow whichever modes still carry the heat, so more scattering can raise them.", "Branches are counted from the lowest at each wavevector.", "The phonons' mesh has 294 wavevectors, and a listed mode's share of the heat is that of all its equivalent wavevectors together. The modes nearest Γ also stand for the longer waves that the mesh misses, so their shares, and those of the lowest frequencies, depend on the mesh.", "Tunnelling between branches is in the conductivity, and is left out of the shares of the heat and of the medians. Tunnelling isn't calculated again for any figure in grains, with one isotope or without four-phonon scattering.", "The grains' walls are taken to scatter every phonon.", "This cell is nearly made up of copies of a smaller one, whose branches it folds together, so tunnelling's share isn't settled. In our test, on structures that a learned potential relaxed and with its forces, practically pure MgO, Si and AlN in cells of 16 to 64 atoms got 11 to 25% less conductivity than in their own cells, and up to 22% of it counted as tunnelling, against under 1%.", "Wavevectors q are in the reciprocal axes of the conventional cell.", "The values leave out spin–orbit coupling.", "The remaining notes are on the crystal's structure and ground state.", "The gap of an oxide of Zn, Cd, In or tetravalent Sn in r²SCAN is often half the real one."], "structure": {"cell": {"a": 6.671, "b": 6.682, "c": 12.634}, "sites": [["Sn", "2a", 0, 0, 0], ["Sn", "4i", 0, 0, 0.2544], ["Sn", "4j", 0.5, 0, 0.1233], ["Sn", "4j", 0.5, 0, 0.3765], ["Ge", "2c", 0.5, 0.5, 0], ["O", "4e", 0.3035, 0, 0], ["O", "4f", 0.2051, 0.5, 0], ["O", "8l", 0, 0.1872, 0.3849], ["O", "8l", 0, 0.1944, 0.1268], ["O", "8m", 0.3064, 0, 0.2491]], "relaxed_in": "r²SCAN", "starting_structure": "an ordered model of a disordered alloy, made by putting other elements into a structure from the Materials Project or the Crystallography Open Database and relaxing it with the learned potential PET-OMat"}, "values": {"conductivity_W_per_m_K": 12, "conductivity_by_axis_W_per_m_K": {"a": 12, "b": 11, "c": 14}, "isotopically_pure_conductivity_W_per_m_K": 12, "conductivity_in_100_nm_grains_W_per_m_K": 8.4, "lattice_thermal_diffusivity_mm2_per_s": 3.7, "isochoric_heat_capacity_MJ_per_m3_K": 3.23, "heat_carriers": {"median_free_path_nm": 30, "median_speed_km_per_s": 3.6, "median_lifetime_ps": 8.1, "percent_of_heat_capacity_that_carries_half_the_heat": 1.3}, "frequency_below_which_heat_is_carried_cm-1": {"50%": 88, "90%": 207}, "percent_of_heat_by_frequency_cm-1": {"0 to 50": 17, "50 to 100": 41, "100 to 150": 21, "150 to 200": 10, "200 to 250": 4, "250 to 300": 3, "over 300": 4}, "percent_of_heat_by_branch": {"1": 24, "2": 20, "3": 20, "4": 4, "5": 3, "6": 2, "7 to 72": 27}, "modes_that_carry_the_most_heat": [{"branch": 3, "at": "q = (0, 0, 1/3)", "equivalent_wavevectors": 2, "frequency_cm-1": 71, "speed_km_per_s": 8.0, "lifetime_ps": 37, "percent_of_heat": 4.6}, {"branch": 3, "at": "q = (1/7, 1/7, 1/3)", "equivalent_wavevectors": 8, "frequency_cm-1": 94, "speed_km_per_s": 7.0, "lifetime_ps": 10, "percent_of_heat": 2.6}, {"branch": 3, "at": "q = (0, 1/7, 1/3)", "equivalent_wavevectors": 4, "frequency_cm-1": 85, "speed_km_per_s": 7.3, "lifetime_ps": 14, "percent_of_heat": 2.3}, {"branch": 2, "at": "q = (1/7, 0, 0)", "equivalent_wavevectors": 2, "frequency_cm-1": 28, "speed_km_per_s": 3.9, "lifetime_ps": 84, "percent_of_heat": 1.9}, {"branch": 3, "at": "q = (1/7, 0, 1/3)", "equivalent_wavevectors": 4, "frequency_cm-1": 87, "speed_km_per_s": 7.4, "lifetime_ps": 11, "percent_of_heat": 1.8}, {"branch": 2, "at": "q = (0, 0, 1/3)", "equivalent_wavevectors": 2, "frequency_cm-1": 35, "speed_km_per_s": 3.9, "lifetime_ps": 58, "percent_of_heat": 1.7}, {"branch": 1, "at": "q = (0, 1/7, 1/3)", "equivalent_wavevectors": 4, "frequency_cm-1": 39, "speed_km_per_s": 3.6, "lifetime_ps": 43, "percent_of_heat": 1.6}, {"branch": 1, "at": "q = (1/7, 1/7, 1/3)", "equivalent_wavevectors": 8, "frequency_cm-1": 49, "speed_km_per_s": 3.6, "lifetime_ps": 24, "percent_of_heat": 1.6}], "heat_capacity_weighted_anharmonic_linewidth_percent_of_frequency": 2.1, "cubic_forces_at_classical_thermal_displacements_percent_of_harmonic": 18, "four_phonon_percent_of_heat_carrying_phonons_scattering": 7, "tunnelling_percent_of_conductivity": null}, "ground_state": {"method": "r²SCAN", "program": "dft", "energy_above_hull_meV_per_atom": 20, "magnetic_order": "none"}, "notes_on_the_results": {"notes": ["The conductivity would be 7% higher without four-phonon scattering, and 1% higher in the relaxation-time approximation.", "Our own correction for the longest sound waves, which phono3py's mesh samples poorly, gives 12% of the conductivity.", "A separate calculation of its harmonic spectrum, by frozen waves, found no imaginary mode at its own wavevectors."]}, "run_times": {"this_property": ["Drawing of randomly displaced supercells: 2 s on 4 vCPUs (AMD EPYC).", "r²SCAN single point, 62 runs: from 8 s (72 atoms, 6 k-points) to 57 s (120 atoms, 12 k-points) on 16 vCPUs, summing to 23 min.", "r²SCAN DFPT permittivity and Born charges with their ground state (24 atoms, 72 k-points, further k-points of its own for the field's response): 55 s on 16 vCPUs (AMD EPYC).", "phono3py and FourPhonon, phonon Boltzmann transport with three-phonon scattering and randomly sampled four-phonon processes, after a fit of force constants to given forces (24 atoms, 294 three-phonon q-points): 4.7 min on 16 vCPUs (Intel Xeon).", "Together these used 7.6 vCPU-hours."]}}